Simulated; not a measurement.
{"formula": "Ag2AuGa8", "space_group": "C2/m", "property": "electric field gradients and quadrupole couplings", "method": {"name": "r²SCAN", "program": "dft", "known_error": "These runs use's own PAW data, which differ from the ground state's."}, "notes": ["The gradients are for atoms at rest. Vzz is the tensor's principal value of largest size. A coupling is the size of eQVzz/h, for the isotope's tabulated quadrupole moment Q (Stone, IAEA, INDC(NDS)-0833, 2021). A site's number counts its element's sites in the structure's order.", "Spin–orbit coupling is left out, which can move the gradients at and beside Au. In our tests it moved some heavy elements' by next to nothing, and Bi's in Bi₂Se₃ by over half."], "caution": "Some of these results are doubtful; see the notes after them.", "structure": {"cell": {"a": 13.646, "b": 4.289, "c": 7.312, "beta": 107.48}, "sites": [["Ag", "4i", 0.3965, 0, 0.3796], ["Au", "2a", 0, 0, 0], ["Ga", "4i", 0.0576, 0, 0.3737], ["Ga", "4i", 0.1746, 0, 0.8753], ["Ga", "4i", 0.2643, 0, 0.6023], ["Ga", "4i", 0.3823, 0, -0.0376]], "relaxed_in": "r²SCAN", "starting_structure": "a calculated one from the Alexandria database"}, "values": {"sites": {"Ag": {"Vzz_1e21_V_per_m2": 2.09, "asymmetry": 0.03}, "Au": {"Vzz_1e21_V_per_m2": 8.8, "asymmetry": 0.24, "Vzz_axis": "towards a neighbouring Ga", "isotope": "197Au", "quadrupole_coupling_size_MHz": 116, "highest_NQR_line_MHz": 58.8}, "Ga1": {"Vzz_1e21_V_per_m2": -5.28, "asymmetry": 0.15, "isotope": "69Ga", "quadrupole_coupling_size_MHz": 21.8, "highest_NQR_line_MHz": 11.0}, "Ga2": {"Vzz_1e21_V_per_m2": 4.71, "asymmetry": 0.32, "isotope": "69Ga", "quadrupole_coupling_size_MHz": 19.5, "highest_NQR_line_MHz": 9.9}, "Ga3": {"Vzz_1e21_V_per_m2": -3.59, "asymmetry": 0.85, "isotope": "69Ga", "quadrupole_coupling_size_MHz": 14.8, "highest_NQR_line_MHz": 8.26}, "Ga4": {"Vzz_1e21_V_per_m2": -3.02, "asymmetry": 0.75, "isotope": "69Ga", "quadrupole_coupling_size_MHz": 12.5, "highest_NQR_line_MHz": 6.79}}}, "ground_state": {"method": "r²SCAN", "program": "dft", "energy_above_hull_meV_per_atom": 105, "magnetic_order": "none"}, "notes_on_the_results": {"notes": ["At Au, a coarser mesh of k-points changes the gradient by 11%.", "By Löwdin's projections in the DFT code, Au's d orbitals hold 9.52 electrons, and dxy + dx²−y² − (dxz + dyz)/2 − dz² is −0.01, with z along the axis of Vzz. These counts move charge from anions to cations, so they compare only between sites with like neighbours, and to about 0.03 electron. A positive imbalance makes Vzz more positive, but uneven p orbitals, which aren't counted, often outweigh it.", "The gradient at Au is less sure than the known error says. Those of linear gold(I) were 11 to 38% too small, and those of square-planar gold(III) up to 1.9 mm/s off, most of all where the measured one is near zero.", "At Ag, Ga1, Ga2, Ga3 and Ga4, a coarser mesh of k-points may change the gradient by up to a quarter, or by 0.04 × 10²¹ V/m² where it is small.", "Where the asymmetry is near 1, Vzz's sign and axis say little.", "The remaining notes are on the crystal's structure and ground state.", "The crystal's relaxation moved far from the starting structure.", "Started from a learned potential's guess instead, DFT relaxes the crystal into another form, with space group Immm and 18.50 Å³ per atom, which is 8 meV per atom lower, and which the energy above the hull doesn't count."]}, "run_times": {"this_property": ["r²SCAN single point with electric field gradients (11 atoms, 972 k-points): 1.8 min on 4 vCPUs (Intel Xeon).", "r²SCAN single point with electric field gradients on a coarser k-mesh as a check (11 atoms, 525 k-points): 1.8 min on 4 vCPUs (Intel Xeon).", "r²SCAN single point (11 atoms, 525 k-points): 35 s on 16 vCPUs (Intel Xeon).", "Together these used 24 vCPU-minutes."]}}